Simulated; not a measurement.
{"formula": "VSbTe4", "space_group": "C2/m", "property": "magnetic ground state among collinear orders", "method": {"name": "r²SCAN+rVV10", "program": "dft", "known_error": "On metals of V to Ni other than oxides and halides in our tests, it told rightly whether a magnet has a net moment or is an antiferromagnet in 82 of 96, made strong magnets' net moments 14% too large on average, and gave moments to 13 of 22 that have no magnetic order. Its competing phases and elements may have used any of our builds. Put on one zero, their energies agreed within 0.13 meV per atom in nine of ten, but about one magnetic run in fifty ended in another state."}, "notes": ["The moments are spins alone, and a site's is that within a sphere whose radius is about 0.4 of its atom's shortest bond.", "A label such as Te1 counts that element's sites, in the structure's order.", "The values with spin–orbit coupling rest on a further run, with no atom moved and the spins started along c. All the others leave it out.", "Moments that are too large can reverse the polarisation's sign, as they do in iron.", "In our tests, without rVV10, r²SCAN made most magnetic metals' net moments too large, a few by over half. A weak moment can be several times too large, and even a large one may not be real."], "caution": "Some of these results are doubtful; see the notes after them.", "structure": {"cell": {"a": 13.264, "b": 3.783, "c": 7.26, "beta": 99.1}, "sites": [["V", "2a", 0, 0, 0], ["Sb", "2d", 0, 0.5, 0.5], ["Te", "4i", 0.1304, 0, 0.3342], ["Te", "4i", 0.3765, 0, 0.1233]], "relaxed_in": "r²SCAN+rVV10", "starting_structure": "a calculated one from the Alexandria database"}, "values": {"magnetic_order": "ferromagnetic", "kind_of_order_is_decided_in_this_method": false, "net_moment_μB_per_formula_unit": 1.49, "magnetisation_T": 0.096, "site_moments_μB": {"V": 1.78, "Sb": 0.04, "Te1": -0.04, "Te2": -0.14}, "spin_polarisation_at_fermi_level_percent": -12, "with_spin_orbit": {"sizes_of_spin_moments_μB": {"V": 1.79}, "net_spin_moment_μB_per_formula_unit": 1.53}, "without_it_on_the_same_k_points": {"sizes_of_spin_moments_μB": {"V": 1.77}, "net_spin_moment_μB_per_formula_unit": 1.45}, "list_of_orders": [{"order": "parallel spins", "energy_meV_per_magnetic_atom": 0}, {"order": "spins opposed in all of the V–V pairs at 3.78 Å, half at 6.91 Å and all at 7.27 Å", "energy_meV_per_magnetic_atom": 2.9}, {"order": "spins opposed in none of the V–V pairs at 3.78 Å, all at 6.91 Å and none at 7.27 Å", "energy_meV_per_magnetic_atom": 4.5}, {"order": "spins opposed in none of the V–V pairs at 3.78 Å, none at 6.91 Å and half at 7.27 Å", "energy_meV_per_magnetic_atom": 17.3}]}, "ground_state": {"method": "r²SCAN+rVV10", "program": "dft", "energy_above_hull_meV_per_atom": 88}, "notes_on_the_results": {"notes": ["By their coarse meshes of k-points, the list's energies can be several meV off.", "The polarisation is averaged over about 0.1 eV, and is negative since it favours the minority spin.", "The magnetic order is undecided, since the lowest states are too close to rank with confidence. One of them has opposed spins and no net moment, and the values are for another.", "This is the lowest state found from eight collinear starts. The list's distances and energies, per V, are from rougher runs with fewer k-points, on the structure relaxed from parallel spins. With the two compared states relaxed and with the full k-points, the best other state lies 2.7 meV per V higher. The list leaves out further states, from +26 up."]}}